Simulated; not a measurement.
{"series": "Guests making the same hops into vacancies of amorphous WN, in which only the guest changes", "guest": "Ta", "host": "amorphous WN", "what": "One Ta atom on a site of W, hopping into a vacancy of that site's element beside it. A real glass needn't diffuse by vacancies, which can close up, above all when it's warm.", "method": "Plane-wave PAW DFT in our DFT code, in neutral cells at the host's own lattice, with a Gaussian smearing of 0.1 eV and no vibrational terms. r²SCAN relaxed the atoms to about 0.025 eV/Å, and ran climbing-image elastic bands to 0.06, at the one k-point (¼, ¼, ¼) and without the program's default test that a top has only one unstable direction. Its energies are single points with a search for lower electronic states, on a shifted 2×2×2 mesh, with a smooth cutoff centred on 510 eV, and are extrapolated to no smearing. PBEsol and RPBE have the same structures, scaled to the host's volume in that functional, with no relaxation or search of their own, so a very low barrier can come out negative. They start from r²SCAN's state, or for a foreign guest from V to Ni afresh, with a moment on it.", "search": "The learned potential PET-MAD-S 1.6 tried 24 random vacancies, each with up to three of its nearest like atoms. 24 stayed open at both ends of a hop with a barrier, and each took its easiest such hop. r²SCAN ran 12 of them for the host's own atom, and these are among those that it confirmed. So they aren't a fair sample of all its sites, and probably favour that atom over a guest. A guest starts from that atom's band. The potential also relaxed three bowed paths for it, and r²SCAN ran the lowest that went another way, if that was about as low. Other neighbours' hops, and the vacancy's way back round the guest, weren't tried.", "definitions": "The substitution energy is that of exchanging a host atom for the guest, with both elements as reservoirs. It and the binding count from any lower state to which the host relaxed once its atom was put back (host_settled_by_eV). A vacancy's formation energy is against its own element too. The binding is positive where the guest makes the vacancy cheaper to form. The barrier is the path's top over its start. The activation over the host's own atom is the guest's barrier, less that atom's on the same hop and less the binding. An element's reference is its crystal, relaxed in each functional: body-centred cubic Ta; body-centred cubic W. A rate is (kT/h) exp(−barrier/kT), with that prefactor assumed, for a guest that is already at the start. It ignores the hop back, and so is no rate of diffusion. Neighbours lie within 0.45 Å of the sum of the two covalent radii. Charges and volumes are Bader's, and are null where the program warned of unstable basins at or beside the guest, and for Be, whose charges proved erratic. Moments are Hirshfeld's, and in a host that is otherwise no magnet a small one on the cell alone may be an artefact. atoms_near lists those within 3.6 Å of the guest, by their x, y and z from it in Å. band is at the one k-point, and gives each image's distance of the guest from its start in Å, and its energy in eV. Of the other bands, an unfinished one was usually stopped as too high, so its top is no saddle, and one to no well ends under 0.05 eV below its top. band's_warnings are the program's own codes. estimated_change_at_a_relaxed_volume_eV comes from the pressures and the bulk modulus, and isn't included in any value.", "lab_check": "This sort of host hasn't been checked. In metallic glasses, changes between guests in the main method's mean activation over the host's own atom missed those in measured activation energies of diffusion by 105% of their size.", "known_errors": "Sites differ, and one guest's barriers in one host scatter by a median 60% of their mean. A missed path leaves a barrier too high. Twice as many bowed paths from another seed moved 48 barriers by a mean of 0.000 eV (0.0% of their mean size). Going from the one k-point to the mesh moved 1309 barriers of voids and vacancies by a mean of 0.05 eV (5% of their mean size), and a 3×3×3 mesh then moved 16 voids' barriers by a mean of 0.02 eV (1% of their mean size). VASP's r²SCAN, on the same structures, differed from 23 barriers by a mean of 0.005 eV (0.5% of their mean size). The test of a top's order left 13 voids' barriers unchanged, 12 of them in metallic glasses. Three more, in trial cells of nitrides, gave no comparison, as the repeat found a lower start. No larger cell was tried.", "the_host": {"cells": "3 periodic cells with no surface, chosen from four or five for a low energy and no strong Bragg peak, though so small a cell can be partly ordered or demixed. Learned potentials quenched them from the melt (NEP89, under 1 GPa, at about 200 and 500 K/ps; PET-MAD-S 1.6 at about 300 K/ps), with springs to keep hot anions from pairing. The learned PET-MAD-S 1.6 annealed each briefly and kept whichever of 360 or more local disturbances, swaps of unlike atoms among them, lowered it, and r²SCAN relaxed it to about zero stress. Such a glass can still settle further, and a deposited film can be more porous, less pure or crystalline.", "atoms_in_a_cell": {"N": 56, "W": 56}, "in_r²SCAN_without_spin": {"density_g_cm3": 14.01, "one_cell's_rough_bulk_modulus_GPa": 280, "states_at_the_Fermi_level_per_eV_and_atom": 0.3, "mean_Bader_charges_e": {"N": -1.47, "W": 1.47}}}, "over_the_hops": {"on_W_sites": {"substitution_energy_eV": {"count": 4, "mean": {"r²SCAN": -1.54, "PBEsol": -1.4, "RPBE": -1.41}, "r²SCAN's_range": [-1.62, -1.4], "r²SCAN's_standard_error": 0.05, "methods'_agreement_beyond_0.05_eV": {"on_each_member's_sign": {"agree": 4, "disagree": 0}, "on_each_pair's_order": {"agree": 3, "disagree": 0, "too_close_to_tell": 3}}}, "binding_to_the_vacancy_eV": {"count": 4, "mean": {"r²SCAN": 0.0, "PBEsol": -0.04, "RPBE": -0.01}, "r²SCAN's_range": [-0.31, 0.2], "r²SCAN's_standard_error": 0.11, "methods'_agreement_beyond_0.05_eV": {"on_each_member's_sign": {"agree": 2, "disagree": 0, "too_close_to_tell": 2}, "on_each_pair's_order": {"agree": 5, "disagree": 0, "too_close_to_tell": 1}}}, "barrier_eV": {"count": 4, "mean": {"r²SCAN": 1.05, "PBEsol": 0.99, "RPBE": 1.09}, "r²SCAN's_range": [0.44, 1.47], "r²SCAN's_standard_error": 0.24, "methods'_agreement_beyond_0.05_eV": {"on_each_member's_sign": {"agree": 4, "disagree": 0}, "on_each_pair's_order": {"agree": 5, "disagree": 1}}}, "activation_over_the_host's_own_atom_eV": {"count": 4, "mean": {"RPBE": -0.07}, "r²SCAN's_range": [-0.45, 0.02], "r²SCAN's_standard_error": 0.1, "methods'_agreement_beyond_0.05_eV": {"on_each_member's_sign": {"agree": 2, "disagree": 1, "too_close_to_tell": 1}, "on_each_pair's_order": {"agree": 4, "disagree": 1, "too_close_to_tell": 1}}}}}, "hops": [{"hop": 1, "cell": 1, "between_sites_of": "W", "barrier_eV": {"PBEsol": 0.86, "RPBE": 0.87}, "end_over_start_eV": {"r²SCAN": -1.46, "PBEsol": -1.35, "RPBE": -1.32}, "substitution_energy_eV": {"r²SCAN": -1.62, "PBEsol": -1.45, "RPBE": -1.46}, "binding_to_the_vacancy_eV": {"r²SCAN": 0.2, "PBEsol": 0.21, "RPBE": 0.2}, "activation_over_the_host's_own_atom_eV": {"PBEsol": -0.22, "RPBE": -0.11}, "barrier_of_the_host's_own_atom_eV": {"r²SCAN": 0.86, "PBEsol": 0.86, "RPBE": 0.79}, "vacancy's_formation_energy_with_no_guest_eV": {"PBEsol": 2.28, "RPBE": 1.37}, "log10_of_the_hop's_rate_per_s": {"100 °C": {"r²SCAN": 0.7, "PBEsol": 1.3, "RPBE": 1.1, "spread": 0.6}, "400 °C": {"r²SCAN": 6.4, "PBEsol": 6.7, "RPBE": 6.6, "spread": 0.3}}, "in_r²SCAN": {"with_no_vacancy": {"distance_from_the_site_Å": 0.1, "neighbours": {"N": {"count": 5, "shortest_Å": 2.09, "mean_Å": 2.24}, "W": {"count": 11, "shortest_Å": 2.86, "mean_Å": 3.09}}, "charge_e": 1.66, "volume_Å³": 12.3, "moment_μB": 0.0}, "at_the_start": {"neighbours": {"N": {"count": 5, "shortest_Å": 2.07, "mean_Å": 2.2}, "W": {"count": 10, "shortest_Å": 2.87, "mean_Å": 3.09}}, "charge_e": 1.85, "volume_Å³": 12.2, "moment_μB": 0.0}, "at_the_top": {"neighbours": {"N": {"count": 5, "shortest_Å": 2.03, "mean_Å": 2.23}, "W": {"count": 10, "shortest_Å": 2.85, "mean_Å": 3.19}}, "charge_e": 1.87, "volume_Å³": 13.3, "moment_μB": 0.0, "atoms_near": "N 1.24 -0.13 -1.60; N -1.60 -0.94 0.89; N -1.37 1.17 -1.19; N 0.35 -0.15 2.42; N -1.16 -1.21 -1.81; W -0.14 0.51 -2.80; W -2.58 1.09 0.57; W 1.77 -1.42 1.79; W 2.81 -0.53 -0.54; W -0.91 -2.22 2.02; N 1.34 2.28 1.75; W -0.59 3.09 -1.10; N 2.25 -2.50 0.09; W 2.48 2.33 -0.11; W -2.84 -0.21 -1.90; W -1.49 0.55 3.07; N -1.71 3.06 0.61"}, "moving_most_across_the_top": "the guest", "at_the_end": {"neighbours": {"N": {"count": 5, "shortest_Å": 2.0, "mean_Å": 2.14}, "W": {"count": 10, "shortest_Å": 2.9, "mean_Å": 3.23}}, "charge_e": 2.13, "volume_Å³": 11.6, "moment_μB": 0.0}, "jump_Å": 2.67, "neighbours_left_behind": 8, "other_atoms_that_moved_over_1_Å": [], "band": [[0.0, 0.0], [0.1, 0.17], [0.8, 0.86], [1.2, 0.73], [1.6, 0.22], [1.9, -0.28], [2.3, -0.95], [2.7, -1.48], [2.8, -1.63], [2.7, -1.39], [2.7, -1.46]], "band's_warnings": ["neb_end_point"], "moved_with_spin": false, "rise_in_the_cell's_pressure_from_start_to_top_GPa": -0.11, "estimated_change_at_a_relaxed_volume_eV": {"barrier": 0.0}}}, {"hop": 2, "cell": 1, "between_sites_of": "W", "barrier_eV": {"r²SCAN": 0.44, "PBEsol": 0.46, "RPBE": 0.53}, "end_over_start_eV": {"r²SCAN": -0.23, "PBEsol": -0.25, "RPBE": -0.17}, "substitution_energy_eV": {"r²SCAN": -1.58, "PBEsol": -1.49, "RPBE": -1.48}, "binding_to_the_vacancy_eV": {"r²SCAN": 0.05, "PBEsol": -0.05, "RPBE": 0.06}, "activation_over_the_host's_own_atom_eV": {"r²SCAN": -0.45, "PBEsol": -0.27, "RPBE": -0.25}, "barrier_of_the_host's_own_atom_eV": {"r²SCAN": 0.85, "PBEsol": 0.78, "RPBE": 0.73}, "vacancy's_formation_energy_with_no_guest_eV": {"r²SCAN": 1.59, "PBEsol": 1.97, "RPBE": 1.27}, "log10_of_the_hop's_rate_per_s": {"100 °C": {"r²SCAN": 6.9, "PBEsol": 6.6, "RPBE": 5.7, "spread": 1.2}, "400 °C": {"r²SCAN": 9.8, "PBEsol": 9.7, "RPBE": 9.1, "spread": 0.7}}, "in_r²SCAN": {"with_no_vacancy": {"distance_from_the_site_Å": 0.2, "neighbours": {"N": {"count": 4, "shortest_Å": 2.04, "mean_Å": 2.14}, "W": {"count": 12, "shortest_Å": 2.74, "mean_Å": 3.29}}, "charge_e": 1.78, "volume_Å³": 13.7, "moment_μB": 0.0}, "at_the_start": {"neighbours": {"N": {"count": 4, "shortest_Å": 1.94, "mean_Å": 2.11}, "W": {"count": 9, "shortest_Å": 2.86, "mean_Å": 3.25}}, "charge_e": 1.95, "volume_Å³": 13.7, "moment_μB": 0.0, "atoms_near": "N -1.31 -0.30 1.40; N -1.23 -0.54 -1.56; N 0.81 1.28 1.51; N 2.09 0.27 -0.91; W 1.76 2.25 -0.15; W -1.45 -2.29 1.20; W -0.66 -2.67 -1.41; N 0.85 -1.89 -2.35; W 3.17 -0.36 0.80; W 2.52 -1.69 -1.33; W 1.43 -2.84 0.95; W -1.49 0.95 -2.87; W 0.03 3.09 1.63; N 2.27 -1.49 2.28; W 1.68 0.31 3.13"}, "at_the_top": {"neighbours": {"N": {"count": 4, "shortest_Å": 1.91, "mean_Å": 2.16}, "W": {"count": 11, "shortest_Å": 2.83, "mean_Å": 3.36}}, "charge_e": 2.08, "volume_Å³": 13.1, "moment_μB": 0.0, "atoms_near": "N 0.35 -0.92 1.63; N 0.37 -1.29 -1.45; N -1.79 0.85 0.21; N -1.68 -2.21 0.08; W 0.10 0.34 -2.81; W 0.73 2.79 -0.88; W 1.66 2.18 1.69; W -2.67 0.77 -1.64; N 2.77 0.46 1.60; W 0.19 -2.97 1.34; N -0.10 3.06 1.17; W -1.30 -2.16 -2.20; W -1.85 2.91 0.15; W -0.63 -0.79 3.36; N -1.94 0.68 2.88"}, "moving_most_across_the_top": "the guest", "at_the_end": {"neighbours": {"N": {"count": 4, "shortest_Å": 1.93, "mean_Å": 2.0}, "W": {"count": 10, "shortest_Å": 2.91, "mean_Å": 3.23}}, "charge_e": 2.18, "volume_Å³": 12.0, "moment_μB": 0.0}, "jump_Å": 2.32, "neighbours_left_behind": 8, "other_atoms_that_moved_over_1_Å": [], "band": [[0.0, 0.0], [0.4, 0.12], [0.8, 0.41], [1.2, 0.34], [1.4, 0.44], [1.6, 0.54], [1.8], [2.0, 0.26], [2.3, -0.14]], "moved_with_spin": false, "rise_in_the_cell's_pressure_from_start_to_top_GPa": -0.12, "estimated_change_at_a_relaxed_volume_eV": {"barrier": 0.0}}}, {"hop": 3, "cell": 2, "between_sites_of": "W", "barrier_eV": {"r²SCAN": 1.38, "PBEsol": 1.46, "RPBE": 1.44}, "end_over_start_eV": {"r²SCAN": -0.79, "PBEsol": -0.71, "RPBE": -0.64}, "substitution_energy_eV": {"r²SCAN": -1.55, "PBEsol": -1.4, "RPBE": -1.39}, "binding_to_the_vacancy_eV": {"r²SCAN": -0.31, "PBEsol": -0.29, "RPBE": -0.29}, "activation_over_the_host's_own_atom_eV": {"r²SCAN": -0.06, "PBEsol": -0.02, "RPBE": 0.03}, "barrier_of_the_host's_own_atom_eV": {"r²SCAN": 1.75, "PBEsol": 1.77, "RPBE": 1.7}, "vacancy's_formation_energy_with_no_guest_eV": {"r²SCAN": 1.21, "PBEsol": 1.61, "RPBE": 0.85}, "log10_of_the_hop's_rate_per_s": {"100 °C": {"r²SCAN": -5.8, "PBEsol": -6.9, "RPBE": -6.5, "spread": 1.1}, "400 °C": {"r²SCAN": 2.8, "PBEsol": 2.2, "RPBE": 2.4, "spread": 0.6}}, "in_r²SCAN": {"with_no_vacancy": {"distance_from_the_site_Å": 0.1, "neighbours": {"N": {"count": 5, "shortest_Å": 2.0, "mean_Å": 2.1}, "W": {"count": 9, "shortest_Å": 2.74, "mean_Å": 3.2}}, "charge_e": 2.12, "volume_Å³": 11.6, "moment_μB": 0.0}, "at_the_start": {"neighbours": {"N": {"count": 5, "shortest_Å": 1.84, "mean_Å": 2.06}, "W": {"count": 8, "shortest_Å": 2.75, "mean_Å": 3.32}}, "charge_e": 2.35, "volume_Å³": 11.5, "moment_μB": 0.0}, "at_the_top": {"neighbours": {"N": {"count": 4, "shortest_Å": 1.84, "mean_Å": 2.11}, "W": {"count": 6, "shortest_Å": 2.9, "mean_Å": 3.27}}, "charge_e": 2.25, "volume_Å³": 13.5, "moment_μB": 0.0, "atoms_near": "N -1.82 -0.13 0.23; N 1.08 1.54 -0.52; N 1.68 -1.04 0.40; N -0.21 1.11 2.38; W 0.54 2.56 1.25; W 2.90 0.72 0.05; N -0.09 0.20 -3.05; N 0.35 -1.99 2.39; W 1.51 -2.61 -0.92; N -1.82 2.71 -1.12; W -3.04 -1.45 0.83; N -0.01 -3.49 -0.28; N -2.48 -2.37 -0.78; W 2.18 -1.38 2.41; W 0.66 -1.69 -3.09"}, "moving_most_across_the_top": "the guest", "at_the_end": {"neighbours": {"N": {"count": 4, "shortest_Å": 1.85, "mean_Å": 1.99}, "W": {"count": 9, "shortest_Å": 3.04, "mean_Å": 3.38}}, "charge_e": 2.33, "volume_Å³": 12.0, "moment_μB": 0.0}, "jump_Å": 2.36, "neighbours_left_behind": 8, "other_atoms_that_moved_over_1_Å": [], "band": [[0.0, 0.0], [0.1, -0.03], [0.2, 0.32], [0.9, 1.33], [1.4, 0.26], [1.6, -0.31], [1.8, -0.1], [2.0, -0.15], [2.3, -0.77], [2.4, -0.78]], "band's_warnings": ["neb_end_point"], "moved_with_spin": false, "rise_in_the_cell's_pressure_from_start_to_top_GPa": -0.65, "estimated_change_at_a_relaxed_volume_eV": {"barrier": 0.0}}}, {"hop": 4, "cell": 3, "between_sites_of": "W", "doubts": ["Some of these results are doubtful; see the notes after them."], "barrier_eV": {"r²SCAN": 1.47, "PBEsol": 1.18, "RPBE": 1.52}, "end_over_start_eV": {"r²SCAN": -0.83, "PBEsol": -0.96, "RPBE": -0.48}, "substitution_energy_eV": {"r²SCAN": -1.4, "PBEsol": -1.28, "RPBE": -1.32}, "binding_to_the_vacancy_eV": {"r²SCAN": 0.05, "PBEsol": -0.05, "RPBE": -0.01}, "activation_over_the_host's_own_atom_eV": {"r²SCAN": 0.02, "PBEsol": -0.14, "RPBE": 0.06}, "barrier_of_the_host's_own_atom_eV": {"r²SCAN": 1.4, "PBEsol": 1.37, "RPBE": 1.48}, "vacancy's_formation_energy_with_no_guest_eV": {"r²SCAN": 0.33, "PBEsol": 0.96, "RPBE": -0.12}, "log10_of_the_hop's_rate_per_s": {"100 °C": {"r²SCAN": -6.9, "PBEsol": -3.1, "RPBE": -7.7, "spread": 4.6}, "400 °C": {"r²SCAN": 2.2, "PBEsol": 4.3, "RPBE": 1.7, "spread": 2.6}}, "in_r²SCAN": {"with_no_vacancy": {"distance_from_the_site_Å": 0.0, "neighbours": {"N": {"count": 5, "shortest_Å": 2.06, "mean_Å": 2.15}, "W": {"count": 9, "shortest_Å": 2.65, "mean_Å": 3.15}}, "charge_e": 1.95, "volume_Å³": 11.6, "moment_μB": 0.0}, "at_the_start": {"neighbours": {"N": {"count": 5, "shortest_Å": 1.95, "mean_Å": 2.14}, "W": {"count": 8, "shortest_Å": 2.67, "mean_Å": 3.19}}, "charge_e": 2.13, "volume_Å³": 11.3, "moment_μB": 0.0, "atoms_near": "N 1.22 -1.50 -0.22; N -1.68 -0.93 0.57; N 0.57 0.31 1.99; N 0.37 1.54 -1.49; N -1.18 2.05 0.74; W 0.94 2.26 1.05; W -2.70 0.79 -0.13; W -2.09 -1.70 -1.34; W 0.51 -2.18 -2.03; W 3.04 -1.10 -0.55; W 1.42 0.57 -2.91"}, "at_the_top": {"neighbours": {"N": {"count": 4, "shortest_Å": 1.89, "mean_Å": 2.08}, "W": {"count": 8, "shortest_Å": 2.74, "mean_Å": 3.26}}, "charge_e": 2.19, "volume_Å³": 12.3, "moment_μB": 0.0, "atoms_near": "N 1.32 -1.13 -0.75; N 0.94 0.61 1.63; N -1.76 -0.88 -0.33; N -0.85 2.27 0.19; W -2.42 1.08 -0.72; W 1.27 2.46 0.45; N -0.96 -1.90 1.93; N 0.75 1.90 -2.03; W 0.76 -1.85 -2.57; W -1.93 -1.47 -2.17; W -2.69 -1.19 1.47; W 3.24 -0.85 -0.94; W 0.28 1.46 3.25; N -0.56 -3.10 -1.70"}, "moving_most_across_the_top": "the guest", "at_the_end": {"neighbours": {"N": {"count": 6, "shortest_Å": 2.05, "mean_Å": 2.13}, "W": {"count": 10, "shortest_Å": 2.91, "mean_Å": 3.31}}, "charge_e": 2.45, "volume_Å³": 10.5, "moment_μB": 0.0}, "jump_Å": 2.17, "neighbours_left_behind": 5, "other_atoms_that_moved_over_1_Å": ["W 1.5"], "band": [[0.0, 0.0], [0.1, 0.12], [0.7, 1.47], [1.4, 0.77], [1.7, 0.27], [2.0, -0.56], [2.0, -0.7], [2.1, -0.61], [2.1, -0.51], [2.2, -0.61], [2.2, -0.69]], "moved_with_spin": false, "rise_in_the_cell's_pressure_from_start_to_top_GPa": -1.4, "estimated_change_at_a_relaxed_volume_eV": {"barrier": 0.04}}, "notes_on_the_results": {"doubts": ["At the end, the guest lies over 1 Å from its place in the hop of the host's own atom."]}}], "run_times": ["r²SCAN relaxations and elastic bands in our DFT code, for a hop into a vacancy, 4 runs (111 atoms): 33 to 55 s each on one H200.", "searches for lower electronic states, and single points in r²SCAN, PBEsol and RPBE, in our DFT code, 9 runs (111 to 112 atoms): 30 to 101 s each on one H200.", "a search for paths on the learned potential PET-MAD-S 1.6, 4 runs (111 atoms): 695 to 904 s each on 4 vCPUs (AMD EPYC).", "r²SCAN relaxations and elastic bands in our DFT code, for a hop into a vacancy, 4 runs (111 atoms): 527 to 915 s each on 16 vCPUs (AMD EPYC).", "r²SCAN relaxations in our DFT code, of a guest on the host's site, 4 runs (112 atoms): 128 to 160 s each on 8 vCPUs (AMD EPYC).", "searches for lower electronic states, and single points in r²SCAN, PBEsol and RPBE, in our DFT code, 4 runs (112 atoms): 783 to 1,151 s each on 16 vCPUs (AMD EPYC).", "r²SCAN relaxation of an element's crystal in our DFT code, 2 runs (1 atoms): 9 to 11 s each on 8 vCPUs (AMD EPYC).", "PBEsol relaxation of an element's crystal in our DFT code, 2 runs (1 atoms): 7 to 8 s each on 8 vCPUs (AMD EPYC).", "RPBE relaxation of an element's crystal in our DFT code, 2 runs (1 atoms): 8 to 9 s each on 8 vCPUs (AMD EPYC).", "searches for lower electronic states, and single points in r²SCAN, PBEsol and RPBE, in our DFT code, 2 runs (112 atoms): 30 to 36 s each on one H100."]}